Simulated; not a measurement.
{"formula": "La3IrGa3Ge2", "space_group": "P-62m", "property": "relaxed structure and formation energy", "method": {"name": "r²SCAN", "program": "dft", "known_error": "On alloys and other crystals with few anions or none in our tests, it missed measured formation enthalpies by 0.05 eV per atom and volumes by 1.5% on average. Its competing phases and elements may have used any of our builds. Put on one zero, their energies agreed within 0.13 meV per atom in nine of ten, but about one magnetic run in fifty ended in another state."}, "notes": ["A learned potential took the relaxation's first steps, and DFT finished it. No distortion of lower symmetry was looked for, except any that an order of spins or orbitals brings, so the crystal may be unstable against one.", "The values with spin–orbit coupling rest on a further run, with no atom moved. All the others leave it out.", "The hull is built from a list of measured and predicted phases of these elements, in the same method. Most of those were relaxed by a learned potential and then loosely by DFT, which in a few left the potential's cell as it was.", "In our tests the cohesive energies of 22 transition metals missed by 0.4 eV per atom on average, and a compound carries its elements' errors in proportion.", "The states at the Fermi level are averaged over about 0.1 eV.", "The formation energy is relative to double hcp La, fcc Ir, α-Ga and diamond Ge.", "Our list of phases has no other structure of this formula, so none was compared."], "values": {"formation_energy_eV_per_atom": -0.838, "energy_above_hull_meV_per_atom": 43, "cohesive_energy_eV_per_atom": 4.75, "band_gap_eV": 0.0, "states_at_fermi_level_per_eV_per_atom": 0.3, "unenhanced_sommerfeld_coefficient_mJ_per_K2_per_mol_of_atoms": 0.71, "density_g_per_cm3": 7.92, "volume_Å3_per_atom": 22.45, "magnetic_order": "none", "formation_energy_with_spin_orbit_eV_per_atom": -0.838, "band_gap_with_spin_orbit_eV": 0.0, "states_at_fermi_level_with_spin_orbit_per_eV_per_atom": 0.29, "dimensions_of_bonding": 3, "is_polar": false, "nearest_neighbours_Å": {"Ir–Ga": 2.7, "Ga–Ge": 2.95, "La–Ir": 2.98}, "neighbours": {"La": "1 Ir at 2.98 Å, 4 Ge at 3.11 Å, 6 Ga (4 at 3.38 and 2 at 3.50 Å) and 4 La at 3.85 Å", "Ir": "6 Ga at 2.70 Å and 3 La at 2.98 Å", "Ga": "2 Ir at 2.70 Å, 2 Ga at 2.77 Å, 2 Ge at 2.95 Å and 6 La (4 at 3.38 and 2 at 3.50 Å)", "Ge": "3 Ga at 2.95 Å and 6 La at 3.11 Å"}, "lowest_mixture_of_other_formulas": [{"formula": "La2Ga3Ge", "space_group": "Pmm2", "share_of_atoms": 0.667, "formation_energy_eV_per_atom": -0.85, "structure_is_from": "Alexandria"}, {"formula": "LaIrGe", "space_group": "P2_13", "share_of_atoms": 0.333, "formation_energy_eV_per_atom": -0.943, "structure_is_by_analogy": true}], "energy_above_that_mixture_meV_per_atom": 43}, "structure": {"cell": {"a": 7.323, "c": 4.351}, "sites": [["La", "3f", 0.4069, 0, 0], ["Ir", "1a", 0, 0, 0], ["Ga", "3g", 0.7812, 0, 0.5], ["Ge", "2d", "1/3", "2/3", 0.5]], "relaxed_in": "r²SCAN", "before_relaxation": {"source": "a calculated one from the Alexandria database", "space_group": "P-62m", "cell": {"a": 7.342, "c": 4.367}, "sites": [["La", "3f", 0.4058, 0, 0], ["Ir", "1a", 0, 0, 0], ["Ga", "3g", 0.7777, 0, 0.5], ["Ge", "2d", "1/3", "2/3", 0.5]]}}, "notes_on_the_results": {"notes": ["No lower state came from starting with parallel spins."]}, "run_times": {"relaxation_and_ground_state": ["The learned potential PET-MAD, first guess at the structure, which DFT may not use (9 atoms): 17 s on 4 vCPUs (AMD EPYC).", "r²SCAN single point, 5 runs (9 atoms): from 12 s (200 k-points, light settings) to 27 s (588 k-points) on 4 vCPUs (AMD EPYC), summing to 98 s.", "r²SCAN relaxation (9 atoms, 225 k-points, 5 steps): 26 s on 4 vCPUs (AMD EPYC).", "r²SCAN single point with band energies (9 atoms, 243 k-points, bands at 116 k-points): 12 s on 16 vCPUs (AMD EPYC).", "r²SCAN single point with density of states (9 atoms, 112 k-points, 896-point k-mesh for the density of states): 21 s on 4 vCPUs (AMD EPYC).", "r²SCAN+SOC single point with density of states (9 atoms, 112 k-points, 896-point k-mesh for the density of states): 27 s on 16 vCPUs (AMD EPYC).", "Together these used 21 vCPU-minutes."]}}